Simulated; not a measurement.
{"material": "amorphous SiO₂/largely crystalline HfO₂ with an oxide layer of 50% Ca and 50% Na", "family": "dipole layers between amorphous silica and largely crystalline hafnia", "design": {"dopant": "Na", "codopant": "Ca", "share": 50}, "added_cations_1e14_per_cm2": {"Ca": 3.63, "Na": 3.63}, "method": "Learned potentials made this structure. NEP89 quenched the two films, and PET-MAD relaxed them, and then, with every mass set to 25 u, melted the middle of the stack at 5000 K, held it at 3200 K for 4.5 ps, cooled it to 1400 K in 9 ps and then to 100 K, and relaxed it. r²SCAN at 500 eV (PAW, Γ point, dipole correction) then relaxed it for up to 12 steps, towards 0.12 eV/Å. Atoms tagged 0 stayed where the potentials put them, and those tagged 2 moved as one body. The undoped stacks' and crystalline oxides' values were calculated beforehand in the DFT code, with the same PAW files. A threshold shift is the vacuum step of a blank, which is the same stack with a layer of HfO₂, less this stack's.", "check_against_measurements": "This method missed its check: for six elements, differences between mean shifts were 0.32 V off, where 0.25 was allowed and predicting no change gives 0.44. That supports a large change's direction, and not its size. The other quantities are unchecked. No measured shift was compared for Ca. No measured shift was compared for Na.", "limits": "There is no silicon channel, gate metal or fixed charge, and the layer was put at the interface by hand. The potentials have no explicit long-range electrostatics. PET-MAD's energies favour large dipoles more than r²SCAN's do, so it probably exaggerates differences between layers. The slab's free faces can set its gap. The melt's height is fixed by an assumed volume for each oxide, which the added thickness mostly repeats.", "note": "This is one small glass. Its step scatters from glass to glass by 0.6 to 1.2 V, depending on the layer, so only the mean of many is a prediction. A state's shares are as the DFT code divides it among the atoms, and another division would give other shares.", "zero_of_the_shifts": "The blank only adds HfO₂ to HfO₂, which should shift nothing, yet its vacuum step lies 0.26 ± 0.05 V from that of the stack with no layer, for an unknown cause. So the zero of these shifts is unsure by about that much, and those from the blank were mostly more negative than the measured ones.", "threshold_shift_of_all_cells_V": {"mean": -1.185, "standard_error": 0.087, "cells": 128, "mean_from_the_stack_with_no_layer": -0.92}, "r2SCAN": {"vacuum_step_hafnia_less_silica_eV": -0.097, "slab_gap_eV": 3.752, "highest_filled_state_shares": {"O": 0.94, "Si": 0.0, "Hf": 0.05, "Ca": 0.0, "Na": 0.0}, "lowest_empty_state_shares": {"O": 0.64, "Si": 0.2, "Hf": 0.04, "Ca": 0.08, "Na": 0.04}, "threshold_shift_V": -1.453, "largest_force_left_eV_per_angstrom": 0.094, "dopants": {"Ca": {"effective_coordination_number": 4.88, "oxygen_bond_angstrom": 2.35, "share_of_its_oxygens_on_Si": 0.79, "share_of_its_oxygens_on_Hf": 0.36}, "Na": {"effective_coordination_number": 5.0, "oxygen_bond_angstrom": 2.398, "share_of_its_oxygens_on_Si": 0.42, "share_of_its_oxygens_on_Hf": 0.79}}, "Si_O_Si_bridges": 41, "oxygens_on_one_Si": 14, "O_O_bonds": 0}, "structure_from_the_learned_potentials": {"cell_angstrom": [10.5, 10.5, 28.0], "elements": "O O Si O O O O O O O Si O O O Si Si O O Si Si O O Si Si O O Si O Si Si O Si Si Si Si Si O Si Si O Si O Si O O O O O Si O O O O O O Si O O O O O O O Si O O Si O O O O O Hf O O Hf O O O O O Hf Hf Hf O Hf O O O O Hf O O O Hf O O Hf Hf O O O O O O O Hf O O O Hf Hf Hf O O O O O O O O Hf O O O Hf Hf Hf O Hf O Hf O O Hf O O O O Hf Hf Hf O O O Ca O O O O Ca Ca Na O Ca Na Na Na", "tags": "01011101001011010000100101111100011100000000010100001111011111011111100021121221221111222221221111221121121221112112212122112112122221121122122111111111111111", "positions_angstrom": [[8.918, 8.432, 8.258], [4.265, 10.391, 13.163], [9.775, 1.052, 7.024], [8.113, 10.407, 10.104], [9.697, 8.509, 10.829], [5.613, 0.394, 10.983], [4.837, 8.443, 7.856], [4.19, 5.686, 14.29], [6.283, 1.078, 8.472], [0.777, 1.049, 6.437], [6.126, 7.376, 10.936], [5.702, 6.305, 5.427], [0.793, 0.297, 11.01], [5.085, 6.623, 9.901], [7.134, 6.383, 6.3], [0.135, 10.258, 15.691], [3.78, 4.45, 5.172], [2.109, 9.531, 5.312], [1.842, 8.138, 6.153], [5.511, 2.351, 7.826], [1.501, 9.534, 15.331], [2.535, 3.349, 7.126], [4.111, 5.93, 5.823], [8.576, 3.355, 10.308], [6.579, 3.515, 7.603], [2.689, 7.846, 13.46], [0.383, 1.394, 9.899], [3.284, 3.116, 11.821], [2.975, 6.272, 13.397], [8.537, 8.818, 9.773], [4.159, 5.885, 7.447], [8.142, 3.76, 7.325], [2.794, 3.078, 8.695], [0.715, 2.899, 15.501], [2.465, 4.356, 11.258], [0.316, 4.728, 13.241], [8.94, 2.442, 6.724], [2.239, 0.499, 6.01], [9.228, 8.556, 6.667], [8.087, 7.658, 5.898], [5.133, 6.892, 8.29], [8.111, 5.044, 6.3], [3.501, 2.99, 5.861], [4.367, 2.756, 8.895], [4.866, 2.257, 6.352], [9.934, 2.508, 10.619], [2.849, 6.98, 5.504], [0.001, 3.364, 14.078], [3.508, 9.333, 8.185], [3.264, 0.193, 7.291], [6.653, 6.576, 7.842], [2.259, 8.384, 7.722], [7.083, 8.177, 9.942], [3.061, 5.792, 11.823], [0.891, 4.427, 11.761], [5.588, 9.903, 12.396], [0.204, 7.961, 6.21], [2.45, 4.386, 9.616], [7.317, 2.336, 10.428], [7.142, 6.53, 11.853], [5.283, 8.384, 11.847], [3.928, 10.415, 16.188], [8.663, 4.085, 8.836], [6.806, 0.869, 9.993], [3.238, 9.613, 9.74], [8.291, 4.297, 11.568], [7.949, 5.413, 12.706], [1.838, 1.916, 9.326], [6.388, 7.416, 17.336], [9.102, 10.183, 6.415], [2.8, 1.732, 5.079], [9.939, 0.973, 8.644], [10.343, 8.116, 22.494], [5.455, 0.131, 19.256], [0.093, 1.447, 16.119], [6.843, 2.868, 22.497], [1.943, 5.224, 19.119], [1.596, 4.161, 22.868], [3.343, 1.392, 21.107], [7.005, 5.068, 16.908], [10.342, 9.367, 20.911], [3.343, 2.866, 22.495], [3.825, 1.905, 16.32], [10.11, 1.205, 18.39], [2.261, 2.621, 15.182], [8.306, 6.668, 17.407], [8.593, 1.722, 22.921], [3.343, 6.643, 21.109], [6.844, 6.642, 21.108], [8.592, 9.411, 22.869], [8.594, 5.53, 21.396], [8.586, 0.326, 19.312], [10.344, 6.645, 21.105], [1.592, 1.72, 22.919], [3.518, 8.821, 15.172], [0.397, 4.12, 16.529], [5.802, 1.977, 16.414], [0.107, 4.662, 18.499], [3.343, 8.117, 22.496], [5.093, 1.72, 22.92], [3.124, 1.714, 18.112], [9.5, 5.719, 13.227], [10.343, 1.394, 21.108], [3.838, 4.004, 17.072], [8.068, 7.138, 15.43], [5.094, 6.97, 22.921], [6.105, 6.349, 15.392], [6.842, 9.366, 20.912], [10.342, 4.118, 20.914], [5.459, 2.775, 19.04], [6.527, 8.866, 18.808], [6.635, 1.288, 18.072], [6.844, 8.115, 22.496], [1.834, 7.927, 19.004], [7.058, 10.04, 17.241], [5.089, 4.161, 22.869], [8.59, 4.162, 22.871], [4.937, 5.329, 19.241], [6.843, 1.393, 21.109], [10.103, 9.779, 17.176], [8.596, 6.97, 22.921], [5.093, 0.28, 21.396], [4.722, 8.121, 19.166], [3.357, 7.344, 16.602], [3.343, 4.117, 20.911], [3.55, 3.474, 18.899], [6.806, 4.223, 18.719], [1.592, 0.281, 21.393], [8.122, 2.688, 18.253], [5.093, 5.531, 21.396], [5.092, 9.411, 22.869], [8.592, 0.282, 21.396], [6.843, 4.116, 20.913], [5.433, 8.124, 14.819], [3.456, 6.864, 18.553], [1.591, 9.411, 22.867], [1.511, 5.597, 13.98], [8.624, 5.263, 19.118], [3.343, 9.365, 20.912], [10.343, 2.866, 22.497], [0.038, 8.632, 18.881], [1.592, 5.531, 21.396], [1.592, 6.97, 22.921], [0.638, 2.805, 18.78], [6.945, 5.06, 13.909], [3.273, 0.934, 11.296], [7.067, 10.065, 12.999], [8.485, 8.054, 18.895], [10.341, 6.681, 17.582], [1.022, 0.043, 19.173], [9.23, 10.334, 12.346], [7.319, 9.38, 15.171], [2.483, 5.213, 15.967], [9.541, 10.0, 14.542], [1.487, 8.56, 10.684], [10.438, 7.343, 14.931], [5.055, 3.848, 13.163], [3.275, 10.015, 18.599]]}, "structure_after_r2SCAN": {"cell_angstrom": [10.5, 10.5, 28.0], "elements": "O O Si O O O O O O O Si O O O Si Si O O Si Si O O Si Si O O Si O Si Si O Si Si Si Si Si O Si Si O Si O Si O O O O O Si O O O O O O Si O O O O O O O Si O O Si O O O O O Hf O O Hf O O O O O Hf Hf Hf O Hf O O O O Hf O O O Hf O O Hf Hf O O O O O O O Hf O O O Hf Hf Hf O O O O O O O O Hf O O O Hf Hf Hf O Hf O Hf O O Hf O O O O Hf Hf Hf O O O Ca O O O O Ca Ca Na O Ca Na Na Na", "tags": "01011101001011010000100101111100011100000000010100001111011111011111100021121221221111222221221111221121121221112112212122112112122221121122122111111111111111", "positions_angstrom": [[8.918, 8.432, 8.258], [4.191, 10.456, 13.07], [9.775, 1.052, 7.024], [8.086, 10.434, 10.075], [9.697, 8.585, 10.832], [5.539, 0.458, 10.926], [4.837, 8.443, 7.856], [4.138, 5.959, 14.051], [6.283, 1.078, 8.472], [0.777, 1.049, 6.437], [6.101, 7.437, 10.887], [5.702, 6.305, 5.427], [0.808, 0.358, 11.03], [5.084, 6.623, 9.888], [7.134, 6.383, 6.3], [0.117, 10.526, 15.469], [3.78, 4.45, 5.172], [2.109, 9.531, 5.312], [1.842, 8.138, 6.153], [5.511, 2.351, 7.826], [1.474, 9.841, 15.008], [2.535, 3.349, 7.126], [4.111, 5.93, 5.823], [8.558, 3.38, 10.316], [6.579, 3.515, 7.603], [2.569, 8.066, 13.159], [0.371, 1.414, 9.901], [3.234, 3.285, 11.74], [2.904, 6.492, 13.173], [8.54, 8.845, 9.768], [4.159, 5.885, 7.447], [8.142, 3.76, 7.325], [2.794, 3.078, 8.695], [0.693, 3.15, 15.285], [2.41, 4.502, 11.131], [0.268, 4.914, 13.06], [8.94, 2.442, 6.724], [2.239, 0.499, 6.01], [9.228, 8.556, 6.667], [8.087, 7.658, 5.898], [5.133, 6.892, 8.29], [8.111, 5.044, 6.3], [3.501, 2.99, 5.861], [4.367, 2.756, 8.895], [4.866, 2.257, 6.352], [9.906, 2.51, 10.629], [2.849, 6.98, 5.504], [-0.054, 3.544, 13.87], [3.508, 9.333, 8.185], [3.264, 0.193, 7.291], [6.653, 6.576, 7.842], [2.259, 8.384, 7.722], [7.071, 8.22, 9.897], [2.954, 5.986, 11.608], [0.823, 4.59, 11.577], [5.536, 9.959, 12.321], [0.204, 7.961, 6.21], [2.424, 4.439, 9.499], [7.3, 2.359, 10.433], [7.104, 6.61, 11.813], [5.229, 8.455, 11.75], [3.872, 10.677, 15.978], [8.663, 4.085, 8.836], [6.786, 0.897, 9.994], [3.226, 9.636, 9.733], [8.258, 4.349, 11.545], [7.907, 5.494, 12.657], [1.825, 1.942, 9.33], [6.399, 7.828, 17.031], [9.102, 10.183, 6.415], [2.8, 1.732, 5.079], [9.939, 0.973, 8.644], [10.314, 8.456, 22.241], [5.441, 0.466, 18.993], [0.08, 1.706, 15.898], [6.814, 3.208, 22.243], [1.907, 5.534, 18.847], [1.567, 4.501, 22.615], [3.314, 1.733, 20.854], [6.891, 5.429, 16.732], [10.312, 9.707, 20.657], [3.314, 3.206, 22.241], [3.769, 2.186, 16.111], [10.119, 1.504, 18.155], [2.232, 2.868, 14.932], [8.26, 6.972, 17.186], [8.564, 2.062, 22.668], [3.314, 6.984, 20.856], [6.815, 6.983, 20.855], [8.562, 9.751, 22.615], [8.564, 5.87, 21.143], [8.572, 0.67, 19.063], [10.315, 6.985, 20.852], [1.563, 2.06, 22.666], [3.496, 9.136, 14.894], [0.38, 4.385, 16.287], [5.74, 2.28, 16.124], [0.068, 4.966, 18.261], [3.314, 8.457, 22.242], [5.064, 2.06, 22.667], [3.079, 2.006, 17.897], [9.456, 5.894, 13.091], [10.313, 1.734, 20.855], [3.771, 4.271, 16.816], [8.021, 7.345, 15.164], [5.065, 7.31, 22.667], [6.048, 6.623, 15.188], [6.813, 9.706, 20.659], [10.313, 4.458, 20.661], [5.405, 3.103, 18.783], [6.515, 9.221, 18.566], [6.6, 1.646, 17.799], [6.815, 8.456, 22.242], [1.803, 8.226, 18.75], [7.077, 10.404, 17.02], [5.06, 4.501, 22.616], [8.56, 4.503, 22.617], [4.889, 5.656, 18.986], [6.814, 1.734, 20.856], [10.142, 10.035, 16.956], [8.566, 7.31, 22.668], [5.064, 0.62, 21.142], [4.714, 8.444, 18.893], [3.356, 7.622, 16.334], [3.314, 4.457, 20.657], [3.484, 3.783, 18.656], [6.756, 4.55, 18.518], [1.563, 0.621, 21.14], [8.069, 3.046, 17.985], [5.064, 5.871, 21.143], [5.063, 9.751, 22.616], [8.562, 0.622, 21.142], [6.814, 4.456, 20.659], [5.394, 8.398, 14.557], [3.442, 7.185, 18.303], [1.562, 9.751, 22.613], [1.464, 5.799, 13.775], [8.587, 5.596, 18.881], [3.314, 9.705, 20.658], [10.314, 3.207, 22.243], [0.017, 8.934, 18.672], [1.563, 5.871, 21.143], [1.563, 7.31, 22.668], [0.629, 3.118, 18.528], [6.894, 5.155, 13.845], [3.229, 1.056, 11.243], [7.016, 10.187, 12.872], [8.466, 8.369, 18.657], [10.299, 6.945, 17.297], [1.016, 0.354, 18.938], [9.198, 10.49, 12.234], [7.291, 9.59, 15.04], [2.413, 5.534, 15.782], [9.471, 10.238, 14.392], [1.582, 8.596, 10.939], [10.368, 7.551, 14.774], [4.98, 3.982, 13.165], [3.26, 10.311, 18.373]]}, "run_times": ["melt and quench of 2 cells with the learned potential PET-MAD, 64 runs (158 atoms): 2,185 to 5,118 s each on 4 vCPUs (AMD EPYC, Intel Xeon).", "r²SCAN relaxation, 128 runs (158 atoms): 114 to 1,376 s each on 16 vCPUs (AMD EPYC, Intel Xeon).", "HSE06 single point, 4 runs (158 atoms): 381 to 628 s each on 16 vCPUs (AMD EPYC)."]}